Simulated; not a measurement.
{"formula": "Fe2Co", "space_group": "Cmmm", "property": "plasma frequency and Fermi velocity", "method": {"name": "r²SCAN", "program": "The DFT code and BoltzTraP2 26.3.1", "known_error": "In our tests on 28 metals, its plasma frequencies missed the measured ones by 13% in the median and were mostly too high, most of all in the magnets Fe and FeSn, at 1.7 and 2.6 times the measured."}, "notes": ["BoltzTraP2 interpolated the bands from 456 irreducible k-points. The sums over the Fermi surface are at 300 K, without spin–orbit coupling. The plasma frequency is Drude's, unscreened. All electrons are taken to have one mean free path λ, which isn't calculated. Correlations that make electrons heavier are left out.", "These are the figures of the magnetic order that is given, and can change much with that order.", "The remaining notes are on the crystal's structure and ground state.", "r²SCAN puts the magnetic metals Cr, Fe and Co too low in energy beside many of their compounds, so one that has been made can seem unstable, most of all where that element is among its competing phases.", "r²SCAN can give a metal moments that are too large, or that the real one lacks, and can choose the wrong order."], "structure": {"cell": {"a": 4.018, "b": 12.074, "c": 2.824}, "sites": [["Fe", "2a", 0, 0, 0], ["Fe", "2c", 0.5, 0, 0.5], ["Fe", "4i", 0, 0.3323, 0], ["Co", "4j", 0, 0.1669, 0.5]], "relaxed_in": "r²SCAN", "starting_structure": "a calculated one from the Alexandria database"}, "values": {"plasma_frequency_eV": 5.99, "rms_fermi_velocity_1e5_m_per_s": 6.21, "resistivity_times_mean_free_path_1e-16_ohm_m2": 11.5, "lowest_plasma_frequency_eV": 5.84, "highest_plasma_frequency_eV": 6.17, "resistivity_times_mean_free_path_along_best_axis_1e-16_ohm_m2": 11.3, "resistivity_times_mean_free_path_along_worst_axis_1e-16_ohm_m2": 11.9, "spin_polarisation_of_current_percent": 81}, "ground_state": {"method": "r²SCAN", "program": "dft", "energy_above_hull_meV_per_atom": 2, "magnetic_order": "ferromagnetic"}, "notes_on_the_results": {"notes": ["The plasma frequency is 6.17 eV along b, 5.95 along a and 5.84 along c, with a root mean square of 5.99.", "The resistivity times λ is 11.3 × 10⁻¹⁶ Ω m² along c, 11.3 along b and 11.9 along a, with a harmonic mean of 11.5.", "The mean plasma frequency is 5.69 eV for the majority spin and 1.86 eV for the minority spin, which add in squares. In these sums the two spins have 0.13 and 0.28 states per eV and atom, with root-mean-square velocities of 10.6 and 2.33 × 10⁵ m/s. With one relaxation time, the current's spin polarisation is 81%, in favour of the majority spin."]}, "run_times": {"this_property": ["r²SCAN single point with band energies, 3 runs (6 atoms, 1,152 k-points, spin-polarised): from 14 s (bands at 190 k-points) to 22 s (bands at 456 k-points) on 16 vCPUs, summing to 52 s.", "BoltzTraP2, band interpolation and Boltzmann transport, 2 runs (6 atoms, 12 bands): 19 s (190 irreducible k-points) and 23 s (456 irreducible k-points) on 4 vCPUs (AMD EPYC).", "Together these used 17 vCPU-minutes."]}}